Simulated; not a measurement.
{"material": "amorphous Sc₀.₉Si₀.₁O₁.₅₅ on GaN", "family": "amorphous insulators on GaN and silicon carbide", "design": {"channel": "GaN", "host": "Sc", "guest": "Si", "share": 0.1, "nitrogen": 0}, "what": "one cell of amorphous Sc₀.₉Si₀.₁O₁.₅₅", "formula": "Sc38O65Si4", "method": "Quenched from the melt with the learned potential PET-MAD, which also gave the vibrations, and relaxed with its cell in r²SCAN (our DFT code). The gap with vibrations is from one snapshot, so its difference from the gap at rest is noisy. A gap is at Γ. It passes over one filled level for every 20 anions, and up to as many empty ones that are spread over fewer than ten atoms. The number of empty levels that are passed over is 1 in r²SCAN, 0 in HSE06, and in dielectric-dependent PBE0 0 at rest and 0 in the snapshot. So those four gaps may not all end on the same level. With no empty level passed over in each, and the same filled ones, the gaps would be 4.29, 5.48, 6.21 and 5.81 eV. Our DFT code is version 0.2.0, and VASP is version 6.6.1, in our patched build r10. PET-MAD gives forces in two ways, as the gradient of its energy and by a quicker direct prediction, which needn't agree with it. This cell was quenched with the gradient, and the glasses in the method's own check against measurements with the direct forces. The optical permittivity is from r²SCAN in VASP.", "check_against_measurements": {"summary": "Barriers for holes were compared with 18 photoemission values from three groups, mostly of simple oxides on GaN. A change of insulator within one group's values was 0.63 eV off, against 1.03 eV for predicting no change, but among the metal oxides alone it was hardly better than predicting no change. Barriers for electrons failed the same check (1.6 eV off, no better than no change), and oxynitrides, the interface's own dipole and the other properties are unchecked.", "properties": {"barrier for holes": {"bar": "missed, with an error in a change of 0.63 eV, where 0.5 was allowed and predicting no change gives 1.03", "least_change_taken_as_resolved": "0.65 eV"}}, "failed": {"barrier for electrons": "an error in a change of 1.63 eV, against a bar of 0.50 and 1.60 for predicting no change"}}, "known_limit": "Against 12 measured cases on GaN and SiC, ten of this method's conduction edges were within about 0.8 eV, as often high as low. MgO's was about 3 eV too low, and that of an oxide of Al and Ti 1.5 eV too high. So a change in the barrier for electrons between insulators was no better than predicting none.", "caveats": ["By our own rule, a cell is partly crystallised if its cations' strongest Bragg peak is over half a perfect crystal's. Glassy ones have 0.15 to 0.4 of it, and some lie between.", "The hybrid's gaps of these glasses can miss those of real films by about 2 eV either way. Silica's is 9.9 eV against a measured 8.9 (Afanas'ev and Stesmans, 2000), and MgO's barriers on GaN are 2.3 eV for holes and 0.1 for electrons, against a measured 1.2 and 2.8 (Supardan and colleagues, 2019)."], "quench_ps": 14.1, "partly_crystallised": false, "density_g_cm3": 3.583, "optical_permittivity_zz": 4.042, "gap_ev": {"r2scan": 4.407, "hse06": 5.478, "dielectric_dependent_pbe0": 6.213, "dielectric_dependent_pbe0_with_vibrations": 5.814}, "cations": {"Sc": {"anions_around": 5.921, "median_bond_angstrom": 2.12}, "Si": {"anions_around": 4.0, "median_bond_angstrom": 1.623}}, "largest_force_left_ev_angstrom": 0.072, "structure_from_learned_potential": {"lattice_angstrom": [[10.989, 0.0, 0.0], [0.0, 10.989, 0.0], [0.0, 0.0, 10.989]], "sites_fractional": [["O", 0.3687, 0.1233, 0.0765], ["Sc", 0.0478, 0.3597, 0.6336], ["O", 0.9491, 0.7272, 0.8663], ["O", 0.3739, 0.3469, 0.1547], ["Sc", 0.7254, 0.6843, 0.2528], ["Sc", 0.6216, 0.8578, 0.0609], ["Sc", 0.6387, 0.1626, 0.9063], ["Sc", 0.4818, 0.6424, 0.4708], ["Sc", 0.5614, 0.7843, 0.7245], ["Sc", 0.3724, 0.4637, 0.9716], ["O", 0.1449, 0.0331, 0.0876], ["O", 0.7162, 0.6798, 0.0572], ["O", 0.4466, 0.926, 0.7244], ["O", 0.924, 0.3216, 0.5012], ["O", 0.1764, 0.4973, 0.6081], ["O", 0.3409, 0.5848, 0.1366], ["O", 0.1725, 0.9759, 0.625], ["Sc", 0.8731, 0.5904, 0.7645], ["O", 0.2649, 0.3278, 0.9208], ["O", 0.8954, 0.6406, 0.201], ["O", 0.1772, 0.2275, 0.6704], ["O", 0.6524, 0.072, 0.5173], ["O", 0.1734, 0.2913, 0.4149], ["Sc", 0.8131, 0.9186, 0.8072], ["O", 0.2158, 0.8066, 0.1957], ["O", 0.4708, 0.1561, 0.8177], ["O", 0.4313, 0.8476, 0.0709], ["O", 0.631, 0.396, 0.2959], ["O", 0.7451, 0.7743, 0.7246], ["O", 0.6972, 0.8599, 0.232], ["O", 0.7021, 0.0561, 0.7531], ["O", 0.4206, 0.24, 0.5879], ["Sc", 0.9788, 0.4788, 0.1489], ["Sc", 0.4084, 0.9918, 0.9385], ["Sc", 0.7445, 0.3211, 0.1444], ["Si", 0.4016, 0.0463, 0.3532], ["O", 0.2135, 0.8449, 0.917], ["O", 0.9373, 0.208, 0.7177], ["O", 0.7956, 0.1829, 0.0129], ["Sc", 0.1861, 0.2247, 0.0425], ["O", 0.5361, 0.663, 0.2835], ["Sc", 0.516, 0.0821, 0.643], ["Si", 0.4497, 0.2182, 0.1527], ["O", 0.0772, 0.6294, 0.0752], ["O", 0.3905, 0.0268, 0.5023], ["O", 0.9676, 0.1147, 0.2198], ["O", 0.7175, 0.2923, 0.7879], ["Sc", 0.3095, 0.571, 0.7173], ["Sc", 0.073, 0.0975, 0.7571], ["O", 0.0459, 0.0803, 0.4369], ["Sc", 0.3888, 0.7847, 0.2432], ["Sc", 0.7868, 0.7145, 0.5466], ["Sc", 0.3217, 0.8551, 0.5919], ["O", 0.4623, 0.1771, 0.3024], ["O", 0.7767, 0.5298, 0.6209], ["Sc", 0.4897, 0.4987, 0.2159], ["Sc", 0.5075, 0.3414, 0.4583], ["O", 0.0811, 0.8154, 0.4052], ["Sc", 0.0685, 0.8093, 0.759], ["O", 0.8028, 0.9067, 0.9904], ["O", 0.4296, 0.6901, 0.6509], ["Sc", 0.9909, 0.9264, 0.5145], ["Sc", 0.23, 0.4239, 0.3026], ["O", 0.2033, 0.7319, 0.6643], ["O", 0.5581, 0.7236, 0.8999], ["O", 0.7071, 0.5436, 0.8473], ["Sc", 0.2152, 0.1323, 0.5085], ["Sc", 0.099, 0.9774, 0.2613], ["O", 0.7712, 0.6049, 0.4041], ["O", 0.2323, 0.0723, 0.8766], ["Sc", 0.6329, 0.4381, 0.6995], ["O", 0.0186, 0.9652, 0.898], ["O", 0.951, 0.9488, 0.6909], ["O", 0.2798, 0.5949, 0.8905], ["Sc", 0.9251, 0.0544, 0.0571], ["Sc", 0.7814, 0.4267, 0.4368], ["Sc", 0.6602, 0.9251, 0.4091], ["Sc", 0.0643, 0.7154, 0.2499], ["Sc", 0.1217, 0.6496, 0.5148], ["Sc", 0.2396, 0.6999, 0.035], ["O", 0.4361, 0.4356, 0.7873], ["O", 0.3941, 0.469, 0.3723], ["O", 0.6055, 0.7828, 0.5184], ["Si", 0.6323, 0.608, 0.9558], ["Sc", 0.3446, 0.2728, 0.7613], ["O", 0.112, 0.3447, 0.1756], ["O", 0.4843, 0.9368, 0.307], ["Sc", 0.0055, 0.2483, 0.3412], ["O", 0.5794, 0.2409, 0.0874], ["O", 0.9832, 0.8702, 0.1576], ["O", 0.8277, 0.8727, 0.4586], ["O", 0.1106, 0.5594, 0.3443], ["Sc", 0.9045, 0.7525, 0.0438], ["O", 0.9716, 0.4417, 0.7814], ["O", 0.0294, 0.1992, 0.9483], ["O", 0.5545, 0.5061, 0.0304], ["O", 0.8737, 0.3676, 0.2713], ["Sc", 0.8927, 0.3058, 0.8848], ["O", 0.5817, 0.0018, 0.9656], ["O", 0.8536, 0.4197, 0.034], ["Sc", 0.7745, 0.1876, 0.6321], ["Si", 0.1546, 0.9729, 0.9555], ["O", 0.5285, 0.4914, 0.5587], ["O", 0.3354, 0.7501, 0.4345], ["O", 0.2587, 0.0536, 0.323], ["O", 0.971, 0.6998, 0.6162], ["O", 0.6743, 0.3158, 0.5468]]}, "structure_after_r2scan": {"lattice_angstrom": [[11.176, -0.059, 0.257], [-0.059, 10.926, 0.02], [0.257, 0.02, 10.862]], "sites_fractional": [["O", 0.3725, 0.1225, 0.0748], ["Sc", 0.0572, 0.3549, 0.6178], ["O", 0.953, 0.7061, 0.8666], ["O", 0.3768, 0.3474, 0.1546], ["Sc", 0.7193, 0.6771, 0.2477], ["Sc", 0.6326, 0.8595, 0.0593], ["Sc", 0.6429, 0.1681, 0.9007], ["Sc", 0.4745, 0.6439, 0.4746], ["Sc", 0.5512, 0.7792, 0.7271], ["Sc", 0.3783, 0.4648, 0.9699], ["O", 0.1481, 0.0371, 0.0876], ["O", 0.715, 0.6816, 0.0495], ["O", 0.4476, 0.9277, 0.7256], ["O", 0.9142, 0.3171, 0.5016], ["O", 0.1769, 0.5024, 0.5982], ["O", 0.3483, 0.5944, 0.1376], ["O", 0.1577, 0.9687, 0.6291], ["Sc", 0.8747, 0.5828, 0.7585], ["O", 0.2634, 0.333, 0.926], ["O", 0.8917, 0.6356, 0.1929], ["O", 0.1802, 0.2243, 0.6712], ["O", 0.6342, 0.0768, 0.4923], ["O", 0.1554, 0.293, 0.4285], ["Sc", 0.7799, 0.9328, 0.804], ["O", 0.2163, 0.8053, 0.1981], ["O", 0.4776, 0.1579, 0.8269], ["O", 0.4565, 0.8646, 0.0872], ["O", 0.6319, 0.4021, 0.2912], ["O", 0.7334, 0.7782, 0.7276], ["O", 0.7013, 0.8558, 0.23], ["O", 0.696, 0.0744, 0.7276], ["O", 0.4335, 0.2476, 0.5989], ["Sc", 0.9795, 0.4758, 0.1439], ["Sc", 0.4242, 0.9912, 0.9349], ["Sc", 0.7454, 0.3176, 0.1432], ["Si", 0.3975, 0.0455, 0.3617], ["O", 0.2708, 0.8638, 0.9395], ["O", 0.9438, 0.2069, 0.7149], ["O", 0.798, 0.1772, 0.0058], ["Sc", 0.1852, 0.2239, 0.0451], ["O", 0.5312, 0.6639, 0.2869], ["Sc", 0.5217, 0.0878, 0.6383], ["Si", 0.449, 0.217, 0.1526], ["O", 0.0821, 0.6278, 0.077], ["O", 0.3758, 0.0355, 0.5131], ["O", 0.9642, 0.1121, 0.2182], ["O", 0.7273, 0.3001, 0.7873], ["Sc", 0.2967, 0.5687, 0.7203], ["Sc", 0.0714, 0.0962, 0.7667], ["O", 0.0386, 0.0758, 0.4369], ["Sc", 0.387, 0.7846, 0.2427], ["Sc", 0.7793, 0.7165, 0.5481], ["Sc", 0.316, 0.8579, 0.6071], ["O", 0.456, 0.1765, 0.3038], ["O", 0.7784, 0.5298, 0.6152], ["Sc", 0.4863, 0.4985, 0.2173], ["Sc", 0.5112, 0.3426, 0.4586], ["O", 0.0735, 0.8217, 0.4], ["Sc", 0.0493, 0.8108, 0.753], ["O", 0.8184, 0.9089, 0.9847], ["O", 0.4187, 0.6888, 0.6557], ["Sc", 0.9768, 0.9219, 0.522], ["Sc", 0.2245, 0.4235, 0.314], ["O", 0.1963, 0.7321, 0.6795], ["O", 0.5463, 0.7113, 0.9024], ["O", 0.707, 0.5426, 0.8431], ["Sc", 0.1998, 0.1221, 0.5083], ["Sc", 0.0989, 0.9735, 0.2637], ["O", 0.7707, 0.6114, 0.4004], ["O", 0.2433, 0.0845, 0.8719], ["Sc", 0.629, 0.4383, 0.6992], ["O", 0.0533, 0.9426, 0.8995], ["O", 0.9353, 0.9569, 0.7069], ["O", 0.2778, 0.5901, 0.8958], ["Sc", 0.9343, 0.0481, 0.0537], ["Sc", 0.7801, 0.4323, 0.4358], ["Sc", 0.6551, 0.9224, 0.405], ["Sc", 0.0554, 0.7149, 0.2485], ["Sc", 0.1369, 0.6634, 0.5079], ["Sc", 0.2425, 0.6998, 0.0371], ["O", 0.4368, 0.4342, 0.787], ["O", 0.3893, 0.4627, 0.3779], ["O", 0.5998, 0.7786, 0.5227], ["Si", 0.6311, 0.6054, 0.9543], ["Sc", 0.3435, 0.2623, 0.7694], ["O", 0.1122, 0.3424, 0.1834], ["O", 0.4776, 0.9306, 0.3248], ["Sc", 0.9985, 0.2452, 0.3383], ["O", 0.5823, 0.2336, 0.0888], ["O", 0.9867, 0.8685, 0.1556], ["O", 0.8185, 0.8802, 0.4657], ["O", 0.1099, 0.5629, 0.3467], ["Sc", 0.908, 0.7526, 0.0386], ["O", 0.9754, 0.4389, 0.7693], ["O", 0.0315, 0.1908, 0.9434], ["O", 0.5585, 0.4987, 0.0327], ["O", 0.8711, 0.3648, 0.2688], ["Sc", 0.8973, 0.3027, 0.8798], ["O", 0.6061, 0.984, 0.9286], ["O", 0.8586, 0.4163, 0.0305], ["Sc", 0.7874, 0.2046, 0.6254], ["Si", 0.1806, 0.9752, 0.956], ["O", 0.5392, 0.4982, 0.5522], ["O", 0.3164, 0.744, 0.4485], ["O", 0.2578, 0.049, 0.3274], ["O", 0.9672, 0.7168, 0.6088], ["O", 0.6735, 0.3182, 0.546]]}, "run_times": ["r²SCAN and HSE06 on the channel's crystal in our DFT code (4 atoms): 11 s on 16 vCPUs (Intel Xeon).", "melt and quench of the insulator on the channel with PET-MAD, 10 runs (289 atoms): 643 to 1,403 s each on 16 vCPUs (AMD EPYC, Intel Xeon).", "r²SCAN relaxation of the stack in our DFT code, 10 runs (379 atoms): 439 to 1,582 s each on 16 vCPUs (AMD EPYC, Intel Xeon).", "melt, quench and vibrations of the glass with PET-MAD, on its energy's gradient, 6 runs (107 atoms): 3,267 to 3,553 s each on 4 vCPUs (AMD EPYC).", "r²SCAN relaxation of the glass in our DFT code, 6 runs (107 atoms): 120 to 359 s each on 16 vCPUs (AMD EPYC, Intel Xeon).", "levels of the glass in our DFT code, once with HSE06 and twice with dielectric-dependent PBE0, 6 runs (107 atoms): 250 to 1,252 s each on 16 vCPUs (AMD EPYC, Intel Xeon)."]}